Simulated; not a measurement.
{"material": "ScGa₂ on Ge(001)", "family": "metallic compounds on silicon and germanium", "design": {"semiconductor": "Ge", "face": "(001)", "contact": "ScGa2"}, "name": "ScGa₂ on Ge(001)", "semiconductor": "Ge", "semiconductor_face": "(001)", "contact": "ScGa2", "contact_structure": "relaxed from COD 1523235", "contact_space_group": "Imma", "spin": "none, so any magnetic order is left out", "terminating_element": null, "segregated_element": null, "method": "Periodic cells of alternating semiconductor and contact, each with two interfaces and its own orientation of the contact, which takes the strain. The learned potential PET-MAD chose each cell's endings and arrangement. Our DFT code then relaxed all but the semiconductor's middle in r²SCAN (PAW, 480 eV). A barrier joins r²SCAN's Fermi level to the bulk's HSE06 band edges through the electrostatic potential in that middle, with spin–orbit coupling in the valence edge. It and the interface energy are means of the cell's two interfaces. The interface energy is against the bulk semiconductor and the strained contact, whose strain energy is the learned potential's, at the chemical potentials given, which are in the middle of any range that is left free, and against the pure element for any added atoms. That with no reservoir has each cell at the potentials that favour it least, of those that the two crystals allow. A relaxation has settled once its forces are under 0.12 eV/Å and the next step promises under 0.03 eV, or once they are under 0.35 eV/Å and two steps have gained under 0.03 eV.", "check_against_measurements": {"summary": "This method failed its comparison with measurements on such contacts. Against published barriers of 12 compound contacts on Si and Ge, half of them sputtered nitrides and most with one reading, it was 0.30 eV off (root mean square). The difference between two contacts was 0.36 eV off, which is worse than the 0.26 eV of predicting none, and had the right sign in only 7 of 18 pairs that differ by 0.2 eV or more. Three of the nitrides, including the worst miss, had an amorphous layer at the interface, which the calculation lacks, but it fails without them too. SiGe and interface energies are unchecked. So these values are this method's, and aren't known to be a real contact's.", "properties": {}}, "known_limit": "In the comparison with measurements, six of the seven contacts on Ge whose electron barriers were calculated under 0.35 eV measure 0.49 to 0.60 eV. So a low calculated electron barrier on Ge, or a high one for holes, is probably not a real contact's.", "notes": ["every interface is clean and at 0 K; the search lets the outer 3 to 4 Å of each crystal mix, which for a reactive metal can take up most or all of the contact, as that may be only 11 Å thick", "the search is short and can miss the lowest arrangement, and the barriers have no image lowering or band bending", "the k-mesh is shifted to leave out the zone's centre, so states at a band's very edge aren't sampled; a negative barrier means that the Fermi level lies in the band, and its size is rough", "VASP supplied the band edges' small steps from the k-mesh to the true extrema, and the spin–orbit shift"], "caution": "Some of these results are doubtful; see the notes after them.", "electron_barrier_eV": 0.25, "hole_barrier_eV": 0.4, "hse06_band_gap_eV": 0.65, "interface_energy_J_per_m2": 0.48, "interface_energy_with_no_reservoir_J_per_m2": 1.3, "values_are": "means over the cells", "cells_without_a_result": 0, "barrier_standard_error_eV": 0.08, "barrier_standard_error_is": "from the difference between a cell's two interfaces", "chemical_potentials_against_the_elements_eV": {"Ge": 0.0, "Sc": -0.96, "Ga": -0.48}, "cells": [{"contact_face": "(010)", "contact_strains_percent": [2.0, -1.8], "area_angstrom2": 64.4, "formula": "Ga32Ge61Sc23", "electron_barrier_eV": 0.34, "hole_barrier_eV": 0.31, "interface_energy_J_per_m2": 0.53, "rough_electron_barriers_at_the_semiconductors_upper_and_lower_faces_from_the_field_in_its_middle_eV": [0.1, 0.59], "depth_of_the_deepest_atom_whose_bonding_differs_from_the_bulks_angstrom": 4.2, "k_mesh": [4, 4, 1], "largest_force_eV_per_angstrom": 0.078, "relaxation_settled": true, "thickest_mixed_layer_angstrom": 1.5, "contact_atoms": 55, "contact_atoms_over_3.6_angstrom_from_the_semiconductors": 35, "structure_from_the_learned_potential": {"lattice_angstrom": [[8.027, 0.0, 0.0], [0.0, 8.027, 0.0], [-2.516, 3.906, 37.001]], "species": ["Sc", "Sc", "Ga", "Ga", "Ga", "Ga", "Ga", "Ga", "Ga", "Ga", "Sc", "Sc", "Sc", "Sc", "Ge", "Ge", "Ge", "Ge", "Ge", "Sc", "Ge", "Ge", "Ge", "Ge", "Ge", "Ge", "Ge", "Ge", "Ge", "Ge", "Ge", "Ge", "Ge", "Ge", "Ge", "Ge", "Ge", "Ge", "Ge", "Ge", "Ge", "Ge", "Ge", "Ge", "Ge", "Ge", "Ge", "Ge", "Ge", "Ge", "Ge", "Ge", "Ge", "Ge", "Ge", "Ge", "Ge", "Ge", "Ge", "Ge", "Ge", "Ge", "Ge", "Ge", "Ge", "Ge", "Ge", "Ge", "Ge", "Ge", "Ge", "Ge", "Sc", "Sc", "Ge", "Ge", "Ge", "Ge", "Sc", "Sc", "Sc", "Sc", "Ga", "Ga", "Ga", "Ga", "Ga", "Ga", "Ga", "Ga", "Sc", "Sc", "Sc", "Sc", "Ga", "Ga", "Ga", "Ga", "Ga", "Ga", "Ga", "Ga", "Sc", "Sc", "Sc", "Sc", "Ga", "Ga", "Ga", "Ga", "Ga", "Ga", "Ga", "Ga", "Sc", "Sc"], "cartesian_positions_angstrom": [[2.85, 3.99, -13.711], [2.852, 0.048, -13.713], [6.068, 0.054, -12.419], [6.077, 3.978, -12.416], [4.506, 2.02, -12.363], [4.638, 6.027, -12.316], [2.119, 6.036, -11.859], [0.557, 8.003, -11.869], [0.567, 4.06, -11.842], [1.978, 2.015, -11.421], [6.909, 6.037, -10.438], [3.861, -0.014, -10.349], [3.852, 4.051, -10.349], [7.062, 2.012, -10.392], [1.28, 4.669, -9.381], [1.268, 7.429, -9.407], [4.871, 2.02, -8.918], [5.925, 4.288, -8.458], [5.931, 7.785, -8.451], [2.081, 2.005, -8.257], [3.776, 4.037, -7.148], [8.018, 4.01, -7.21], [3.782, 8.009, -7.143], [8.025, 8.034, -7.2], [3.972, 6.024, -5.666], [4.031, 2.012, -5.679], [0.026, 6.02, -5.72], [0.005, 2.012, -5.704], [6.02, 2.007, -4.257], [6.02, 6.02, -4.257], [2.007, 2.007, -4.257], [2.007, 6.02, -4.257], [6.02, 4.013, -2.838], [6.02, 8.027, -2.838], [2.007, 4.013, -2.838], [2.007, 8.027, -2.838], [0.0, 0.0, -1.419], [0.0, 4.013, -1.419], [4.013, 0.0, -1.419], [4.013, 4.013, -1.419], [0.0, 2.007, 0.0], [0.0, 6.02, 0.0], [4.013, 2.007, 0.0], [4.013, 6.02, 0.0], [2.007, 6.02, 1.419], [2.007, 2.007, 1.419], [6.02, 6.02, 1.419], [6.02, 2.007, 1.419], [2.007, 8.027, 2.838], [2.007, 4.013, 2.838], [6.02, 8.027, 2.838], [6.02, 4.013, 2.838], [4.013, 4.013, 4.257], [4.013, 0.0, 4.257], [8.027, 4.013, 4.257], [8.027, 0.0, 4.257], [4.026, 6.022, 5.7], [4.026, 2.009, 5.7], [7.993, 6.017, 5.67], [7.993, 2.004, 5.67], [1.971, 2.034, 7.09], [1.971, 6.048, 7.09], [6.035, 6.026, 7.149], [6.035, 2.013, 7.149], [6.074, 4.014, 8.581], [6.074, 0.001, 8.581], [2.016, 4.034, 8.533], [2.016, 0.021, 8.533], [4.082, 3.586, 9.9], [4.082, 7.6, 9.9], [8.003, 7.941, 10.115], [8.004, 3.927, 10.115], [2.17, 1.874, 10.762], [2.17, 5.887, 10.761], [7.493, 1.915, 11.676], [7.493, 5.928, 11.675], [3.339, -0.062, 12.236], [3.339, 3.952, 12.236], [5.011, 1.926, 13.003], [5.011, 5.939, 13.003], [0.803, 7.922, 13.235], [0.803, 3.911, 13.235], [6.156, 7.936, 14.678], [6.156, 3.923, 14.678], [7.546, 1.913, 14.967], [7.546, 5.926, 14.97], [3.58, 3.916, 15.234], [3.58, 7.929, 15.234], [2.078, 1.91, 15.242], [2.077, 5.923, 15.244], [5.274, 1.91, 16.664], [5.274, 5.923, 16.666], [0.361, 3.916, 16.738], [0.361, 7.933, 16.738], [2.101, 1.91, 17.956], [2.099, 5.923, 17.956], [3.562, 3.916, 18.027], [3.562, 7.93, 18.027], [6.087, 3.916, 18.63], [6.087, 7.932, 18.629], [7.579, 5.924, 18.68], [7.579, 1.911, 18.687], [1.334, 3.91, 19.979], [1.334, 7.936, 19.978], [4.339, 5.924, 19.977], [4.332, 1.911, 19.987], [6.114, 3.911, 21.278], [6.115, 7.932, 21.276], [7.59, 5.922, 21.333], [7.616, 1.908, 21.341], [2.084, 5.925, 21.944], [2.107, 1.911, 21.991], [3.585, 7.916, 21.947], [3.585, 3.933, 21.947], [5.382, 5.928, 23.287], [5.33, 1.905, 23.222]]}, "structure_relaxed_in_r2scan": {"lattice_angstrom": [[8.027, 0.0, 0.0], [0.0, 8.027, 0.0], [-2.508, 3.908, 37.009]], "species": ["Sc", "Sc", "Ga", "Ga", "Ga", "Ga", "Ga", "Ga", "Ga", "Ga", "Sc", "Sc", "Sc", "Sc", "Ge", "Ge", "Ge", "Ge", "Ge", "Sc", "Ge", "Ge", "Ge", "Ge", "Ge", "Ge", "Ge", "Ge", "Ge", "Ge", "Ge", "Ge", "Ge", "Ge", "Ge", "Ge", "Ge", "Ge", "Ge", "Ge", "Ge", "Ge", "Ge", "Ge", "Ge", "Ge", "Ge", "Ge", "Ge", "Ge", "Ge", "Ge", "Ge", "Ge", "Ge", "Ge", "Ge", "Ge", "Ge", "Ge", "Ge", "Ge", "Ge", "Ge", "Ge", "Ge", "Ge", "Ge", "Ge", "Ge", "Ge", "Ge", "Sc", "Sc", "Ge", "Ge", "Ge", "Ge", "Sc", "Sc", "Sc", "Sc", "Ga", "Ga", "Ga", "Ga", "Ga", "Ga", "Ga", "Ga", "Sc", "Sc", "Sc", "Sc", "Ga", "Ga", "Ga", "Ga", "Ga", "Ga", "Ga", "Ga", "Sc", "Sc", "Sc", "Sc", "Ga", "Ga", "Ga", "Ga", "Ga", "Ga", "Ga", "Ga", "Sc", "Sc"], "cartesian_positions_angstrom": [[2.832, 3.974, -13.704], [2.833, 0.061, -13.7], [6.076, 0.043, -12.441], [6.083, 3.987, -12.436], [4.535, 2.017, -12.272], [4.658, 6.026, -12.309], [2.164, 6.032, -11.856], [0.553, 7.991, -11.886], [0.56, 4.07, -11.862], [1.996, 2.015, -11.448], [6.888, 6.033, -10.432], [3.826, -0.09, -10.282], [3.827, 4.117, -10.287], [7.022, 2.008, -10.42], [1.246, 4.67, -9.433], [1.227, 7.448, -9.44], [4.834, 2.015, -8.952], [5.941, 4.252, -8.439], [5.937, 7.804, -8.434], [2.072, 2.016, -8.248], [3.764, 4.057, -7.148], [8.058, 3.984, -7.22], [3.759, 7.985, -7.146], [8.052, 8.054, -7.206], [3.982, 6.022, -5.665], [4.031, 2.008, -5.706], [0.025, 6.015, -5.735], [0.008, 2.009, -5.677], [6.02, 2.007, -4.257], [6.02, 6.02, -4.257], [2.007, 2.007, -4.257], [2.007, 6.02, -4.257], [6.02, 4.013, -2.838], [6.02, 8.027, -2.838], [2.007, 4.013, -2.838], [2.007, 8.027, -2.838], [0.0, 0.0, -1.419], [0.0, 4.013, -1.419], [4.013, 0.0, -1.419], [4.013, 4.013, -1.419], [0.0, 2.007, 0.0], [0.0, 6.02, 0.0], [4.013, 2.007, 0.0], [4.013, 6.02, 0.0], [2.007, 6.02, 1.419], [2.007, 2.007, 1.419], [6.02, 6.02, 1.419], [6.02, 2.007, 1.419], [2.007, 8.027, 2.838], [2.007, 4.013, 2.838], [6.02, 8.027, 2.838], [6.02, 4.013, 2.838], [4.013, 4.013, 4.257], [4.013, 0.0, 4.257], [8.027, 4.013, 4.257], [8.027, 0.0, 4.257], [4.02, 6.02, 5.708], [4.022, 2.007, 5.71], [7.976, 6.017, 5.668], [7.976, 2.004, 5.669], [1.95, 2.034, 7.076], [1.95, 6.046, 7.075], [6.026, 6.046, 7.151], [6.027, 2.033, 7.153], [6.054, 4.038, 8.577], [6.053, 0.023, 8.578], [1.997, 4.024, 8.522], [1.996, 0.01, 8.521], [4.063, 3.513, 9.866], [4.06, 7.522, 9.865], [7.976, 7.942, 10.121], [7.976, 3.932, 10.123], [2.193, 1.853, 10.74], [2.193, 5.864, 10.749], [7.483, 1.915, 11.671], [7.481, 5.928, 11.677], [3.371, -0.053, 12.211], [3.372, 3.958, 12.214], [5.003, 1.932, 13.055], [5.003, 5.947, 13.055], [0.824, 7.93, 13.219], [0.824, 3.906, 13.219], [6.19, 7.935, 14.712], [6.189, 3.923, 14.713], [7.575, 1.916, 14.935], [7.573, 5.929, 14.931], [3.597, 3.913, 15.237], [3.6, 7.925, 15.237], [2.107, 1.906, 15.252], [2.108, 5.92, 15.259], [5.266, 1.911, 16.668], [5.269, 5.925, 16.67], [0.408, 3.922, 16.727], [0.407, 7.934, 16.728], [2.11, 1.911, 17.977], [2.112, 5.925, 17.99], [3.595, 3.917, 18.011], [3.595, 7.935, 18.011], [6.117, 3.915, 18.625], [6.117, 7.935, 18.625], [7.601, 5.926, 18.681], [7.615, 1.913, 18.696], [1.348, 3.91, 19.97], [1.348, 7.938, 19.97], [4.352, 5.923, 19.984], [4.341, 1.911, 19.992], [6.119, 3.917, 21.266], [6.119, 7.929, 21.266], [7.61, 5.923, 21.318], [7.633, 1.91, 21.331], [2.085, 5.923, 21.961], [2.103, 1.91, 21.974], [3.596, 7.913, 21.965], [3.596, 3.932, 21.963], [5.392, 5.928, 23.269], [5.354, 1.906, 23.218]]}}, {"contact_face": "(110)", "contact_strains_percent": [3.4, 2.0], "area_angstrom2": 64.4, "formula": "Ga32Ge64Sc22", "electron_barrier_eV": 0.24, "hole_barrier_eV": 0.42, "interface_energy_J_per_m2": 0.46, "k_mesh": [4, 4, 1], "largest_force_eV_per_angstrom": 0.045, "relaxation_settled": true, "thickest_mixed_layer_angstrom": 1.3, "contact_atoms": 54, "contact_atoms_over_3.6_angstrom_from_the_semiconductors": 30, "structure_from_the_learned_potential": {"lattice_angstrom": [[8.027, 0.0, 0.0], [0.0, 8.027, 0.0], [-2.861, -0.037, 37.709]], "species": ["Ga", "Ga", "Ga", "Ga", "Sc", "Sc", "Ga", "Ga", "Ga", "Ga", "Sc", "Sc", "Ge", "Ge", "Ge", "Ge", "Sc", "Sc", "Ge", "Ge", "Ge", "Ge", "Ge", "Ge", "Ge", "Ge", "Ge", "Ge", "Ge", "Ge", "Ge", "Ge", "Ge", "Ge", "Ge", "Ge", "Ge", "Ge", "Ge", "Ge", "Ge", "Ge", "Ge", "Ge", "Ge", "Ge", "Ge", "Ge", "Ge", "Ge", "Ge", "Ge", "Ge", "Ge", "Ge", "Ge", "Ge", "Ge", "Ge", "Ge", "Ge", "Ge", "Ge", "Ge", "Ge", "Ge", "Ge", "Ge", "Ge", "Ge", "Ge", "Ge", "Ge", "Ge", "Sc", "Sc", "Ge", "Ge", "Ge", "Ge", "Sc", "Sc", "Ga", "Ga", "Ga", "Ga", "Sc", "Sc", "Ga", "Ga", "Ga", "Ga", "Sc", "Sc", "Ga", "Ga", "Ga", "Ga", "Sc", "Sc", "Ga", "Ga", "Ga", "Ga", "Sc", "Sc", "Ga", "Ga", "Ga", "Ga", "Sc", "Sc", "Ga", "Ga", "Ga", "Ga", "Sc", "Sc"], "cartesian_positions_angstrom": [[3.449, 7.986, -14.088], [7.462, 3.972, -14.087], [6.926, 6.463, -13.695], [2.913, 2.45, -13.695], [1.714, 5.767, -12.977], [5.728, 1.754, -12.977], [4.485, 6.356, -12.468], [0.472, 2.342, -12.467], [0.059, 7.932, -11.925], [4.074, 3.919, -11.925], [2.826, 0.747, -11.311], [6.84, 4.761, -11.311], [5.736, 7.829, -10.876], [1.723, 3.816, -10.876], [5.104, 2.336, -10.128], [1.09, 6.35, -10.128], [3.926, 6.075, -9.575], [7.94, 2.063, -9.573], [2.021, 0.33, -8.706], [6.034, 4.343, -8.706], [5.97, 0.285, -8.457], [1.956, 4.298, -8.457], [0.056, 7.991, -7.175], [4.07, 3.978, -7.175], [3.934, -0.017, -7.115], [7.947, 3.996, -7.115], [4.013, 5.974, -5.69], [4.014, 1.995, -5.694], [0.001, 6.008, -5.693], [0.0, 1.961, -5.69], [6.02, 2.007, -4.257], [6.02, 6.02, -4.257], [2.007, 2.007, -4.257], [2.007, 6.02, -4.257], [6.02, 4.013, -2.838], [6.02, 8.027, -2.838], [2.007, 4.013, -2.838], [2.007, 8.027, -2.838], [0.0, 0.0, -1.419], [0.0, 4.013, -1.419], [4.013, 0.0, -1.419], [4.013, 4.013, -1.419], [0.0, 2.007, 0.0], [0.0, 6.02, 0.0], [4.013, 2.007, 0.0], [4.013, 6.02, 0.0], [2.007, 6.02, 1.419], [2.007, 2.007, 1.419], [6.02, 6.02, 1.419], [6.02, 2.007, 1.419], [2.007, 8.027, 2.838], [2.007, 4.013, 2.838], [6.02, 8.027, 2.838], [6.02, 4.013, 2.838], [4.013, 4.013, 4.257], [4.013, 0.0, 4.257], [8.027, 4.013, 4.257], [8.027, 0.0, 4.257], [4.012, 6.028, 5.686], [4.004, 1.998, 5.682], [8.016, 6.011, 5.686], [8.025, 2.014, 5.69], [2.0, 5.999, 7.115], [6.01, 1.985, 7.115], [6.014, 5.964, 7.122], [2.006, 1.95, 7.122], [6.1, 8.004, 8.538], [2.085, 3.99, 8.538], [5.959, 3.965, 8.604], [1.944, 7.978, 8.604], [0.048, 4.28, 9.884], [4.061, 0.267, 9.883], [8.007, 0.334, 10.132], [3.994, 4.348, 10.131], [2.094, 2.064, 10.976], [6.108, 6.076, 10.977], [4.928, 2.334, 11.54], [0.915, 6.348, 11.54], [0.317, 3.812, 12.302], [4.33, 7.825, 12.301], [3.2, 4.731, 12.742], [7.214, 0.717, 12.742], [5.988, 3.872, 13.347], [1.975, 7.885, 13.347], [1.532, 2.286, 13.873], [5.546, 6.3, 13.873], [4.31, 1.728, 14.4], [0.296, 5.742, 14.401], [7.123, 2.399, 15.122], [3.11, 6.412, 15.122], [2.563, 3.918, 15.505], [6.577, 7.932, 15.505], [1.397, 0.58, 16.161], [5.411, 4.594, 16.161], [4.225, 7.927, 16.796], [0.211, 3.914, 16.796], [7.681, 6.416, 17.199], [3.668, 2.403, 17.199], [2.489, 5.689, 17.87], [6.503, 1.676, 17.87], [1.302, 2.406, 18.501], [5.315, 6.419, 18.501], [4.77, 3.894, 18.914], [0.757, 7.907, 18.914], [3.584, 0.615, 19.562], [7.598, 4.628, 19.563], [6.414, 7.906, 20.216], [2.4, 3.893, 20.216], [1.854, 6.417, 20.627], [5.868, 2.404, 20.627], [4.68, 5.692, 21.259], [0.666, 1.679, 21.259], [3.502, 2.408, 21.932], [7.515, 6.422, 21.932], [6.958, 3.917, 22.333], [2.945, 7.93, 22.332], [5.77, 0.585, 22.962], [1.756, 4.598, 22.962]]}, "structure_relaxed_in_r2scan": {"lattice_angstrom": [[8.027, 0.0, 0.0], [0.0, 8.027, 0.0], [-2.938, -0.046, 37.735]], "species": ["Ga", "Ga", "Ga", "Ga", "Sc", "Sc", "Ga", "Ga", "Ga", "Ga", "Sc", "Sc", "Ge", "Ge", "Ge", "Ge", "Sc", "Sc", "Ge", "Ge", "Ge", "Ge", "Ge", "Ge", "Ge", "Ge", "Ge", "Ge", "Ge", "Ge", "Ge", "Ge", "Ge", "Ge", "Ge", "Ge", "Ge", "Ge", "Ge", "Ge", "Ge", "Ge", "Ge", "Ge", "Ge", "Ge", "Ge", "Ge", "Ge", "Ge", "Ge", "Ge", "Ge", "Ge", "Ge", "Ge", "Ge", "Ge", "Ge", "Ge", "Ge", "Ge", "Ge", "Ge", "Ge", "Ge", "Ge", "Ge", "Ge", "Ge", "Ge", "Ge", "Ge", "Ge", "Sc", "Sc", "Ge", "Ge", "Ge", "Ge", "Sc", "Sc", "Ga", "Ga", "Ga", "Ga", "Sc", "Sc", "Ga", "Ga", "Ga", "Ga", "Sc", "Sc", "Ga", "Ga", "Ga", "Ga", "Sc", "Sc", "Ga", "Ga", "Ga", "Ga", "Sc", "Sc", "Ga", "Ga", "Ga", "Ga", "Sc", "Sc", "Ga", "Ga", "Ga", "Ga", "Sc", "Sc"], "cartesian_positions_angstrom": [[3.497, 7.992, -14.071], [7.51, 3.978, -14.071], [6.977, 6.452, -13.716], [2.964, 2.438, -13.716], [1.777, 5.802, -12.964], [5.79, 1.789, -12.964], [4.506, 6.349, -12.425], [0.493, 2.336, -12.425], [0.047, 7.916, -11.93], [4.061, 3.903, -11.93], [2.814, 0.713, -11.329], [6.828, 4.727, -11.329], [5.734, 7.841, -10.867], [1.721, 3.828, -10.867], [5.145, 2.364, -10.17], [1.131, 6.378, -10.17], [3.916, 6.053, -9.602], [7.929, 2.041, -9.602], [2.013, 0.365, -8.689], [6.026, 4.378, -8.689], [5.923, 0.311, -8.468], [1.91, 4.324, -8.468], [0.03, 7.988, -7.184], [4.044, 3.975, -7.184], [3.905, -0.021, -7.098], [7.918, 3.992, -7.097], [4.006, 5.965, -5.688], [4.015, 1.998, -5.687], [0.002, 6.011, -5.687], [-0.008, 1.952, -5.688], [6.02, 2.007, -4.257], [6.02, 6.02, -4.257], [2.007, 2.007, -4.257], [2.007, 6.02, -4.257], [6.02, 4.013, -2.838], [6.02, 8.027, -2.838], [2.007, 4.013, -2.838], [2.007, 8.027, -2.838], [0.0, 0.0, -1.419], [0.0, 4.013, -1.419], [4.013, 0.0, -1.419], [4.013, 4.013, -1.419], [0.0, 2.007, 0.0], [0.0, 6.02, 0.0], [4.013, 2.007, 0.0], [4.013, 6.02, 0.0], [2.007, 6.02, 1.419], [2.007, 2.007, 1.419], [6.02, 6.02, 1.419], [6.02, 2.007, 1.419], [2.007, 8.027, 2.838], [2.007, 4.013, 2.838], [6.02, 8.027, 2.838], [6.02, 4.013, 2.838], [4.013, 4.013, 4.257], [4.013, 0.0, 4.257], [8.027, 4.013, 4.257], [8.027, 0.0, 4.257], [4.029, 6.027, 5.692], [4.019, 2.0, 5.679], [8.032, 6.013, 5.68], [8.043, 2.014, 5.694], [2.011, 6.004, 7.105], [6.024, 1.991, 7.105], [6.041, 5.956, 7.118], [2.03, 1.942, 7.118], [6.137, 8.001, 8.514], [2.122, 3.988, 8.514], [5.993, 3.961, 8.608], [1.979, 7.974, 8.607], [0.105, 4.301, 9.889], [4.119, 0.288, 9.888], [8.021, 0.351, 10.108], [4.008, 4.365, 10.108], [2.114, 2.02, 11.009], [6.127, 6.033, 11.009], [4.897, 2.344, 11.584], [0.884, 6.358, 11.585], [0.316, 3.801, 12.287], [4.329, 7.814, 12.287], [3.228, 4.692, 12.751], [7.241, 0.679, 12.751], [6.001, 3.865, 13.344], [1.988, 7.878, 13.344], [1.541, 2.297, 13.841], [5.554, 6.31, 13.841], [4.272, 1.752, 14.38], [0.259, 5.765, 14.38], [7.1, 2.398, 15.132], [3.086, 6.411, 15.132], [2.561, 3.935, 15.488], [6.575, 7.948, 15.488], [1.4, 0.605, 16.163], [5.413, 4.618, 16.163], [4.218, 7.936, 16.791], [0.205, 3.923, 16.791], [7.67, 6.429, 17.18], [3.657, 2.416, 17.18], [2.487, 5.687, 17.87], [6.5, 1.674, 17.87], [1.283, 2.403, 18.506], [5.296, 6.416, 18.506], [4.774, 3.887, 18.918], [0.761, 7.9, 18.918], [3.574, 0.642, 19.572], [7.587, 4.656, 19.572], [6.393, 7.898, 20.229], [2.38, 3.885, 20.229], [1.852, 6.412, 20.641], [5.865, 2.398, 20.641], [4.66, 5.685, 21.279], [0.646, 1.672, 21.279], [3.489, 2.412, 21.969], [7.502, 6.425, 21.969], [6.937, 3.921, 22.354], [2.924, 7.934, 22.354], [5.74, 0.598, 22.986], [1.727, 4.611, 22.986]]}}, {"contact_face": "(011)", "contact_strains_percent": [6.0, -3.5], "area_angstrom2": 64.4, "formula": "Ga29Ge68Sc22", "electron_barrier_eV": 0.17, "hole_barrier_eV": 0.48, "interface_energy_J_per_m2": 0.47, "rough_electron_barriers_at_the_semiconductors_upper_and_lower_faces_from_the_field_in_its_middle_eV": [0.23, 0.12], "depth_of_the_deepest_atom_whose_bonding_differs_from_the_bulks_angstrom": 4.3, "k_mesh": [6, 2, 1], "largest_force_eV_per_angstrom": 0.096, "relaxation_settled": true, "thickest_mixed_layer_angstrom": 4.7, "contact_atoms": 51, "contact_atoms_over_3.6_angstrom_from_the_semiconductors": 25, "structure_from_the_learned_potential": {"lattice_angstrom": [[4.013, 4.013, 0.0], [-8.027, 8.027, 0.0], [-2.927, 2.445, 38.293]], "species": ["Ga", "Ga", "Ga", "Ga", "Sc", "Ga", "Sc", "Ga", "Sc", "Ge", "Sc", "Ga", "Ga", "Sc", "Sc", "Ge", "Ga", "Ge", "Ge", "Sc", "Ge", "Ge", "Ge", "Ge", "Ge", "Sc", "Ge", "Ge", "Ge", "Ge", "Ge", "Ge", "Ge", "Ge", "Ge", "Ge", "Ge", "Ge", "Ge", "Ge", "Ge", "Ge", "Ge", "Ge", "Ge", "Ge", "Ge", "Ge", "Ge", "Ge", "Ge", "Ge", "Ge", "Ge", "Ge", "Ge", "Ge", "Ge", "Ge", "Ge", "Ge", "Ge", "Ge", "Ge", "Ge", "Ge", "Ge", "Ge", "Ge", "Ge", "Ge", "Ge", "Ge", "Ge", "Ge", "Ge", "Ge", "Ge", "Ge", "Ge", "Ge", "Sc", "Sc", "Sc", "Ge", "Ge", "Ge", "Sc", "Ga", "Ga", "Sc", "Ge", "Sc", "Sc", "Ga", "Sc", "Ga", "Ga", "Ga", "Ga", "Ga", "Ga", "Ga", "Ga", "Ga", "Ga", "Ga", "Sc", "Sc", "Sc", "Sc", "Sc", "Sc", "Ga", "Ga", "Ga", "Ga", "Ga", "Ga"], "cartesian_positions_angstrom": [[-1.285, 8.551, -16.223], [-1.21, 3.174, -16.233], [-5.25, 9.893, -16.17], [0.41, 6.919, -15.424], [1.506, 4.281, -15.309], [-3.658, 8.197, -15.301], [-2.626, 5.584, -15.296], [0.378, 1.538, -15.257], [-6.544, 6.919, -15.217], [-0.456, 5.482, -13.514], [-1.262, 8.102, -13.342], [3.684, 4.16, -13.229], [-4.44, 6.956, -13.216], [-5.515, 9.535, -13.177], [-1.773, 2.884, -13.095], [-2.858, 10.212, -12.421], [1.222, 4.075, -12.309], [-2.731, 5.432, -12.176], [0.281, 1.918, -11.455], [-3.531, 8.045, -10.751], [1.058, 6.047, -10.56], [-5.47, 6.062, -10.236], [-5.635, 9.834, -10.133], [-1.46, 5.992, -10.003], [1.886, 4.009, -8.876], [-0.218, 1.964, -8.803], [-2.075, 3.979, -8.698], [-6.066, 7.894, -8.6], [-1.924, 8.081, -8.578], [-4.03, 8.02, -7.177], [3.913, 3.904, -7.109], [-0.029, 4.068, -7.113], [-3.967, 4.076, -7.136], [-0.002, 1.991, -5.685], [0.008, 6.077, -5.695], [-4.006, 6.054, -5.687], [-4.025, 9.97, -5.676], [-2.007, 10.033, -4.257], [2.007, 2.007, -4.257], [2.007, 6.02, -4.257], [-2.007, 6.02, -4.257], [-6.02, 8.027, -2.838], [2.007, 4.013, -2.838], [-2.007, 4.013, -2.838], [-2.007, 8.027, -2.838], [0.0, 8.027, -1.419], [-4.013, 8.027, -1.419], [4.013, 4.013, -1.419], [0.0, 4.013, -1.419], [-4.013, 6.02, 0.0], [-4.013, 10.033, 0.0], [0.0, 2.007, 0.0], [0.0, 6.02, 0.0], [2.007, 6.02, 1.419], [-2.007, 6.02, 1.419], [-2.007, 10.033, 1.419], [2.007, 2.007, 1.419], [-2.007, 4.013, 2.838], [-2.007, 8.027, 2.838], [-6.02, 8.027, 2.838], [2.007, 4.013, 2.838], [4.013, 4.013, 4.257], [0.0, 4.013, 4.257], [0.0, 8.027, 4.257], [-4.013, 8.027, 4.257], [-0.035, 2.009, 5.708], [0.017, 6.014, 5.713], [-3.984, 6.011, 5.669], [-4.047, 10.044, 5.665], [-6.02, 6.029, 7.032], [1.987, 2.094, 7.111], [-1.999, 5.911, 7.137], [-2.017, 1.983, 7.205], [-1.986, 7.997, 8.423], [-5.939, 8.063, 8.434], [1.958, 4.012, 8.694], [-1.95, 3.92, 8.719], [-3.92, 11.762, 9.862], [-4.012, 7.818, 9.991], [-0.076, 7.9, 10.134], [0.156, 3.782, 10.404], [-2.038, 9.861, 10.493], [-2.119, 5.916, 10.606], [-5.46, 9.831, 11.232], [0.771, 5.866, 11.824], [-7.48, 8.277, 12.282], [-3.269, 8.67, 12.661], [-0.629, 2.788, 12.927], [2.128, 3.984, 12.97], [-5.32, 6.996, 12.947], [-0.482, 8.178, 12.975], [-1.515, 5.458, 13.147], [-3.228, 6.848, 14.841], [0.597, 5.408, 14.974], [-2.177, 9.594, 15.023], [-7.665, 7.941, 15.072], [-2.369, 4.091, 15.089], [1.624, 2.7, 15.096], [-4.64, 9.199, 15.922], [-0.751, 2.416, 15.942], [-0.702, 7.831, 15.985], [-5.653, 7.179, 17.102], [-1.698, 5.737, 17.077], [2.299, 4.391, 17.158], [-4.065, 10.775, 18.024], [-4.086, 5.431, 17.987], [-0.093, 4.066, 17.985], [0.985, 1.442, 18.057], [-2.972, 8.147, 18.004], [1.018, 6.79, 18.062], [-5.91, 6.674, 19.981], [-1.9, 5.341, 19.986], [2.067, 3.994, 20.015], [-4.854, 9.396, 20.034], [-0.825, 8.044, 20.014], [-0.835, 2.71, 20.066], [0.77, 1.027, 20.924], [-3.224, 7.72, 20.904], [0.793, 6.402, 20.968]]}, "structure_relaxed_in_r2scan": {"lattice_angstrom": [[4.013, 4.013, 0.0], [-8.027, 8.027, 0.0], [-2.899, 2.413, 38.232]], "species": ["Ga", "Ga", "Ga", "Ga", "Sc", "Ga", "Sc", "Ga", "Sc", "Ge", "Sc", "Ga", "Ga", "Sc", "Sc", "Ge", "Ga", "Ge", "Ge", "Sc", "Ge", "Ge", "Ge", "Ge", "Ge", "Sc", "Ge", "Ge", "Ge", "Ge", "Ge", "Ge", "Ge", "Ge", "Ge", "Ge", "Ge", "Ge", "Ge", "Ge", "Ge", "Ge", "Ge", "Ge", "Ge", "Ge", "Ge", "Ge", "Ge", "Ge", "Ge", "Ge", "Ge", "Ge", "Ge", "Ge", "Ge", "Ge", "Ge", "Ge", "Ge", "Ge", "Ge", "Ge", "Ge", "Ge", "Ge", "Ge", "Ge", "Ge", "Ge", "Ge", "Ge", "Ge", "Ge", "Ge", "Ge", "Ge", "Ge", "Ge", "Ge", "Sc", "Sc", "Sc", "Ge", "Ge", "Ge", "Sc", "Ga", "Ga", "Sc", "Ge", "Sc", "Sc", "Ga", "Sc", "Ga", "Ga", "Ga", "Ga", "Ga", "Ga", "Ga", "Ga", "Ga", "Ga", "Ga", "Sc", "Sc", "Sc", "Sc", "Sc", "Sc", "Ga", "Ga", "Ga", "Ga", "Ga", "Ga"], "cartesian_positions_angstrom": [[-1.286, 8.554, -16.219], [-1.21, 3.222, -16.188], [-5.277, 9.898, -16.156], [0.415, 6.934, -15.414], [1.525, 4.286, -15.27], [-3.648, 8.237, -15.278], [-2.631, 5.606, -15.237], [0.363, 1.549, -15.226], [-6.488, 6.931, -15.185], [-0.402, 5.516, -13.477], [-1.178, 8.131, -13.327], [3.771, 4.139, -13.146], [-4.445, 6.989, -13.182], [-5.512, 9.577, -13.147], [-1.757, 2.914, -13.126], [-2.85, 10.083, -12.38], [1.294, 4.058, -12.301], [-2.718, 5.44, -12.204], [0.239, 1.961, -11.448], [-3.625, 8.004, -10.691], [0.978, 6.027, -10.653], [-5.494, 6.017, -10.178], [-5.704, 9.85, -10.098], [-1.492, 5.96, -9.996], [1.835, 4.008, -8.894], [-0.269, 1.892, -8.808], [-2.047, 3.948, -8.688], [-6.128, 7.864, -8.565], [-1.92, 8.068, -8.569], [-4.056, 8.014, -7.192], [3.856, 3.925, -7.041], [-0.021, 4.061, -7.113], [-3.947, 4.069, -7.141], [0.002, 2.006, -5.664], [0.012, 6.074, -5.695], [-4.008, 6.05, -5.695], [-4.025, 9.959, -5.669], [-2.007, 10.033, -4.257], [2.007, 2.007, -4.257], [2.007, 6.02, -4.257], [-2.007, 6.02, -4.257], [-6.02, 8.027, -2.838], [2.007, 4.013, -2.838], [-2.007, 4.013, -2.838], [-2.007, 8.027, -2.838], [0.0, 8.027, -1.419], [-4.013, 8.027, -1.419], [4.013, 4.013, -1.419], [0.0, 4.013, -1.419], [-4.013, 6.02, 0.0], [-4.013, 10.033, 0.0], [0.0, 2.007, 0.0], [0.0, 6.02, 0.0], [2.007, 6.02, 1.419], [-2.007, 6.02, 1.419], [-2.007, 10.033, 1.419], [2.007, 2.007, 1.419], [-2.007, 4.013, 2.838], [-2.007, 8.027, 2.838], [-6.02, 8.027, 2.838], [2.007, 4.013, 2.838], [4.013, 4.013, 4.257], [0.0, 4.013, 4.257], [0.0, 8.027, 4.257], [-4.013, 8.027, 4.257], [-0.027, 2.007, 5.707], [0.012, 6.022, 5.696], [-3.998, 6.016, 5.657], [-4.066, 10.036, 5.668], [-6.036, 6.028, 7.007], [1.975, 2.084, 7.131], [-2.01, 5.93, 7.095], [-2.021, 2.013, 7.176], [-2.013, 7.998, 8.406], [-5.981, 8.025, 8.442], [1.915, 4.045, 8.673], [-1.968, 3.977, 8.662], [-4.003, 11.676, 9.858], [-4.028, 7.866, 9.966], [-0.072, 7.987, 10.095], [0.125, 3.791, 10.399], [-2.05, 9.898, 10.53], [-2.13, 5.974, 10.625], [-5.38, 9.754, 11.497], [0.705, 5.914, 11.714], [-7.542, 8.22, 12.235], [-3.183, 8.709, 12.745], [-0.69, 2.744, 12.886], [2.08, 4.049, 13.009], [-5.259, 6.978, 12.91], [-0.433, 8.162, 12.96], [-1.495, 5.45, 13.144], [-3.22, 6.847, 14.874], [0.572, 5.392, 14.997], [-2.127, 9.598, 15.012], [-7.717, 7.906, 15.016], [-2.372, 4.082, 15.095], [1.604, 2.65, 15.056], [-4.616, 9.216, 15.956], [-0.743, 2.44, 15.93], [-0.686, 7.818, 15.988], [-5.652, 7.171, 17.046], [-1.683, 5.732, 17.078], [2.31, 4.392, 17.109], [-4.027, 10.806, 18.007], [-4.069, 5.418, 17.954], [-0.069, 4.065, 17.972], [1.017, 1.44, 18.006], [-2.949, 8.148, 17.986], [1.044, 6.771, 18.04], [-5.878, 6.659, 19.967], [-1.879, 5.313, 19.972], [2.098, 3.98, 19.994], [-4.822, 9.37, 19.987], [-0.777, 8.032, 19.996], [-0.801, 2.676, 20.028], [0.82, 1.018, 20.919], [-3.183, 7.697, 20.87], [0.842, 6.37, 20.967]]}}], "notes_on_the_results": {"notes": ["at electron barriers under 0.28 eV the Fermi level is inside r²SCAN's own conduction band, whose electrons may hold the barrier up", "in 1 of its 3 cells the two crystals have mixed, so the interface isn't abrupt: the barrier there is that of the mixed layer found, and not of the contact's own crystal and face, and the interface energy includes the heat of that reaction, as far as this thin cell and short search let it go", "the search could add or remove atoms at the chemical potentials given, as if from a reservoir, and the interface energy includes what that gained; had the two crystals been their only source, with pure elements left over, the same cells would give 1.30 J/m², or less if those elements reacted in turn"]}, "run_times": ["structure search with the learned potential PET-MAD, 3 runs (116 to 119 atoms): 543 to 640 s each on 16 vCPUs (AMD EPYC).", "r²SCAN relaxation in our DFT code, 3 runs (116 to 119 atoms): 78 to 127 s each on 16 vCPUs (AMD EPYC).", "r²SCAN single point in our DFT code (116 atoms): 601 s on 16 vCPUs (AMD EPYC).", "r²SCAN single point in our DFT code, 2 runs (118 to 119 atoms): 243 to 324 s each on 16 vCPUs (AMD EPYC, Intel Xeon)."]}